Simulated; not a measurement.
{"formula": "Y8Sn5Bi", "space_group": "I-4", "property": "relaxed structure and formation energy", "method": {"name": "r²SCAN", "program": "dft", "known_error": "On alloys and other crystals with few anions or none in our tests, it missed measured formation enthalpies by 0.05 eV per atom and volumes by 1.5% on average. Its competing phases and elements may have used any of our builds. Put on one zero, their energies agreed within 0.13 meV per atom in nine of ten, but about one magnetic run in fifty ended in another state."}, "notes": ["A learned potential took the relaxation's first steps, and DFT finished it. No distortion of lower symmetry was looked for, except any that an order of spins or orbitals brings, so the crystal may be unstable against one.", "The values with spin–orbit coupling rest on a further run, with no atom moved and the spins started along c. All the others leave it out.", "The hull is built from a list of measured and predicted phases of these elements, in the same method. Most of those were relaxed by a learned potential and then loosely by DFT, which in a few left the potential's cell as it was.", "In our tests the cohesive energies of 22 transition metals missed by 0.4 eV per atom on average, and a compound carries its elements' errors in proportion.", "Without spin–orbit coupling, which lowers free atoms of Tl, Pb, Bi and Po, the cohesive energy is too high.", "The states at the Fermi level are averaged over about 0.1 eV.", "A label such as Y1 counts that element's sites, in the structure's order.", "Our list of phases has no other structure of this formula, so none was compared.", "r²SCAN puts grey tin, the reference for Sn, about 0.1 eV per atom too far below white tin, the metal (against the real difference in Mehl et al., arXiv:2010.07168). So a metal's formation energy can be about 0.1 eV too high for each Sn atom, as our fit to measured intermetallics also finds, with a wide scatter. That changes its energy above the hull only where elemental Sn is a competing phase."], "caution": "Some of these results are doubtful; see the notes after them.", "values": {"formation_energy_eV_per_atom": -0.896, "energy_above_hull_meV_per_atom": 22, "cohesive_energy_eV_per_atom": 4.58, "band_gap_eV": 0.0, "states_at_fermi_level_per_eV_per_atom": 0.65, "unenhanced_sommerfeld_coefficient_mJ_per_K2_per_mol_of_atoms": 1.54, "density_g_per_cm3": 6.22, "volume_Å3_per_atom": 28.84, "magnetic_order": "ferromagnetic", "kind_of_order_is_decided_in_this_method": false, "net_moment_μB_per_formula_unit": 0.89, "formation_energy_with_spin_orbit_eV_per_atom": -0.893, "band_gap_with_spin_orbit_eV": 0.0, "states_at_fermi_level_with_spin_orbit_per_eV_per_atom": 0.67, "dimensions_of_bonding": 3, "is_polar": false, "nearest_neighbours_Å": {"Y–Sn": 3.07, "Y–Bi": 3.14}, "neighbours": {"Y1": "5 Sn at 3.09 to 3.36 Å, 1 Bi at 3.14 Å and 3 Y (1 at 3.52, 1 at 3.56 and 1 at 3.64 Å)", "Y2": "5 Sn at 3.07 to 3.37 Å, 1 Bi at 3.40 Å and 3 Y (1 at 3.56, 1 at 3.63 and 1 at 3.64 Å)", "Sn1": "8 Y (4 at 3.09 and 4 at 3.34 Å)", "Sn2": "8 Y at 3.07 to 3.37 Å", "Bi": "8 Y (4 at 3.14 and 4 at 3.40 Å)"}, "lowest_mixture_of_other_formulas": [{"formula": "Y4Sn3", "space_group": "I-43d", "share_of_atoms": 0.667, "formation_energy_eV_per_atom": -0.887, "structure_is_by_analogy": true}, {"formula": "Y5Sn3", "space_group": "P6_3/mcm", "share_of_atoms": 0.191, "formation_energy_eV_per_atom": -0.866, "structure_is_from": "the Materials Project"}, {"formula": "YBi", "space_group": "Fm-3m", "share_of_atoms": 0.143, "formation_energy_eV_per_atom": -1.128, "structure_is_from": "the Materials Project"}], "energy_above_that_mixture_meV_per_atom": 22}, "structure": {"cell": {"a": 9.317, "c": 9.304}, "sites": [["Y", "8g", 0.0713, 0.1752, 0.3047], ["Y", "8g", 0.0713, 0.3186, 0.9413], ["Sn", "2a", 0, 0, 0], ["Sn", "8g", 0.1267, 0.2501, 0.623], ["Bi", "2c", 0, 0.5, 0.25]], "relaxed_in": "r²SCAN", "before_relaxation": {"source": "a calculated one from the Alexandria database", "space_group": "I-4", "cell": {"a": 9.325, "c": 9.312}, "sites": [["Y", "8g", 0.0717, 0.1748, 0.3036], ["Y", "8g", 0.0721, 0.3192, 0.9415], ["Sn", "2a", 0, 0, 0], ["Sn", "8g", 0.1264, 0.25, 0.6226], ["Bi", "2c", 0, 0.5, 0.25]]}}, "notes_on_the_results": {"notes": ["The formation energy is relative to hcp Y (ferromagnetic in r²SCAN, unlike the real metal; the moments lower that metal by about 40 meV per Y atom), grey Sn and rhombohedral Bi.", "The magnetic order is undecided, since no order with opposed spins was tried. DFT often gives a metal weak moments that the real one lacks, so this one's may not be real."]}, "run_times": {"relaxation_and_ground_state": ["The learned potential PET-MAD, first guess at the structure, which DFT may not use (14 atoms): 11 s on 4 vCPUs (AMD EPYC).", "r²SCAN single point, 2 runs (14 atoms): 19 s (108 k-points, light settings) and 27 s (3×3×3 k-mesh, spin-polarised) on 4 vCPUs (AMD EPYC).", "r²SCAN single point, 4 runs (14 atoms): from 13 s (6×6×6 k-mesh) to 27 s (6×6×6 k-mesh, spin-polarised) on 16 vCPUs (AMD EPYC), summing to 70 s.", "r²SCAN relaxation (14 atoms, 96 k-points, spin-polarised, 4 steps): 27 s on 16 vCPUs (AMD EPYC).", "r²SCAN single point with band energies (14 atoms, 6×6×6 k-mesh, bands at 89 k-points, spin-polarised): 57 s on 16 vCPUs (AMD EPYC).", "r²SCAN single point with density of states (14 atoms, 4×4×4 k-mesh, 8×8×8 k-mesh for the density of states, spin-polarised): 37 s on 16 vCPUs (AMD EPYC).", "r²SCAN+SOC single point with density of states (14 atoms, 4×4×4 k-mesh, 8×8×8 k-mesh for the density of states): 2.1 min on 16 vCPUs (AMD EPYC).", "Together these used 89 vCPU-minutes."]}}